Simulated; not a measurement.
{"formula": "Y2CF", "space_group": "P2/m", "property": "orbital make-up of the electronic states", "method": {"name": "r²SCAN, with Löwdin's projections of the states", "program": "our DFT code", "known_error": "In our tests on 61 crystals, our DFT code and VASP agreed within 0.05 eV on a centre and 1 point on a share nine times in ten, but another choice of orbitals often changes a share by 10 to 60% of itself, and typically moves a centre by 0.1 eV, or by 0.3 for an early metal's d and 0.7 for a metal's p."}, "notes": ["Our DFT code projects the states on free atoms' orbitals, made orthogonal by Löwdin's method, and our own script averages over energy, so counts and shares are approximate.", "A shell's centre is the mean energy of the middle 80% of its filled states, over all its element's atoms, and its marks are the means around their 10% and 90% points. Its count includes its share of the bonds, so a formally empty shell has one too.", "What a shell has below the lowest energy that is counted, as in the 2s bands of N, O and F, is left out, so its count can be short.", "Energies are from the Fermi level, and states are counted down to −12 eV. A shell may have gaps between its marks, so its centre is a mean and needn't be a level. Weight in a distant band can pull a mark far out, and the centre too.", "Densities of states are of both spins, and are converged to about 5%, except beside narrow peaks and in dips. Those at the Fermi level are averaged over about 0.1 eV, so beside a steep edge they take in its tail.", "The rest of the states lies in shells that aren't named, such as most elements' outer s, or in no orbital, as between the atoms. Most metals' empty p shells aren't projected on, so their neighbours' counts and shares take in part of that weight.", "The d shell of Y is wide enough to take in part of the neighbours' states, so its weight in the filled states and at the Fermi level can be too high.", "The remaining notes are on the crystal's structure and ground state.", "r²SCAN can give a metal moments that are too large, or that the real one lacks, and can choose the wrong order."], "caution": "The crystal's structure or ground state is in some doubt; see the notes after the results.", "values": {"filled_shells": {"Y 4d": {"electrons_per_atom": 1.7, "centre_eV": -2.95, "lower_mark_eV": -9.1, "upper_mark_eV": -0.5}, "C 2p": {"electrons_per_atom": 3.4, "centre_eV": -1.94, "lower_mark_eV": -2.8, "upper_mark_eV": -1.3}, "F 2p": {"electrons_per_atom": 5.5, "centre_eV": -8.12, "lower_mark_eV": -8.7, "upper_mark_eV": -7.3}}, "states_at_the_fermi_level_per_eV_per_atom": 0.12, "mean_states_per_eV_per_atom_in_ranges_from_the_fermi_level": {"−1.5 to 0 eV": 0.32, "−0.3 to 0 eV": 0.28, "0 to 0.3 eV": 0.2, "0 to 1.5 eV": 0.38}, "shares_at_the_fermi_level_percent": {"Y 4d": 71, "C 2p": 9, "F 2p": 2, "the rest": 18}, "states_at_the_fermi_level_per_eV_per_atom_of_its_element": {"Y 4d": 0.17, "C 2p": 0.044, "F 2p": 0.012}}, "structure": {"cell": {"a": 6.228, "b": 3.642, "c": 6.375, "beta": 89.26}, "sites": [["Y", "2m", 0.2204, 0, 0.333], ["Y", "2n", 0.2105, 0.5, 0.8316], ["C", "1a", 0, 0, 0], ["C", "1f", 0, 0.5, 0.5], ["F", "2m", 0.3984, 0, 0.6682]], "relaxed_in": "r²SCAN", "starting_structure": "a calculated one from the Alexandria database"}, "ground_state": {"method": "r²SCAN", "program": "our DFT code", "energy_above_hull_meV_per_atom": 56, "magnetic_order": "antiferromagnetic"}, "notes_on_the_results": {"notes": ["Within 1.5 eV of the Fermi level the density of states, per eV and atom and averaged over about 0.1 eV, is highest (1.42) at the lower end of that range. Within 1.5 eV of the Fermi level it is lowest (0.022) at −1.05 eV.", "The remaining notes are on the crystal's structure and ground state.", "The ground state's bands, in r²SCAN, touch or overlap only slightly, and that functional can close a real gap."]}, "run_times": {"this_property": ["Our DFT code, r²SCAN single point with density of states (16 atoms, 180 k-points, 1,188-point k-mesh for the density of states, spin-polarised): 1.8 min on 16 vCPUs (Intel Xeon)."]}}